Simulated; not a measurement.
{"formula": "Rb3KAu2Bi2", "space_group": "Pm", "property": "effective masses", "method": {"name": "r²SCAN+rVV10 without spin–orbit coupling or phonons, as the bare bands' conductivity masses, averaged over each edge's carriers at 300 K", "program": "The DFT code and BoltzTraP2 26.3.1", "known_error": "In our tests against HSE06 with spin–orbit coupling, r²SCAN's mean masses were 8% off for the electrons of 12 semiconductors and 13% off for the holes of nine, which were mostly too light."}, "notes": ["A carrier's mass is the harmonic mean over directions.", "The distance to the next band is the least at one k-point, among the states within 0.1 eV of the edge.", "Spin–orbit coupling on its heavy atoms can change the masses markedly.", "Coordinates of k are in the reciprocal axes of the conventional cell."], "caution": "The crystal's structure or ground state is in some doubt; see the notes after the results.", "values": {"electron_mass_mₑ": 0.37, "electron_masses_by_direction_mₑ": {"along b": 0.25, "at 4° from the normal to the bc plane": 0.45, "at 4° from c": 0.51}, "electron_density_of_states_mass_mₑ": 0.35, "effective_density_of_conduction_states_at_300_K_per_cm3": 5.2e+18, "conduction_bottom_at": "Γ", "distance_to_the_next_conduction_band_eV": 0.14, "hole_mass_mₑ": 2.0, "hole_masses_by_direction_mₑ": {"at 9° from [101]": 1.3, "along b": 2.3, "at 5° from [10−1]": 3.5}, "hole_density_of_states_mass_mₑ": 3.8, "effective_density_of_valence_states_at_300_K_per_cm3": 1.9e+20, "valence_top_at": "zone-boundary point k = (0.5, 0, −0.5)", "distance_to_the_next_valence_band_eV": 0.39}, "structure": {"cell": {"a": 6.551, "b": 6.85, "c": 6.991, "beta": 108.44}, "sites": [["Rb", "1a", 0, 0, 0], ["Rb", "1a", 0.35, 0, 0.677], ["Rb", "1b", 0.3386, 0.5, 0.3894], ["K", "1b", 0.6854, 0.5, 0.0649], ["Au", "2c", 0.8477, 0.2532, 0.5257], ["Bi", "1a", 0.5857, 0, 0.2544], ["Bi", "1b", 0.1013, 0.5, 0.8122]], "relaxed_in": "r²SCAN+rVV10", "starting_structure": "a calculated one from the Open Quantum Materials Database"}, "ground_state": {"method": "r²SCAN+rVV10", "program": "dft", "energy_above_hull_meV_per_atom": 2, "magnetic_order": "none"}, "notes_on_the_results": {"notes": ["The valence band comes within 0.02 eV of its top at Γ too.", "The remaining notes are on the crystal's structure and ground state.", "Spin–orbit coupling narrows the gap in r²SCAN+rVV10 little, if at all. In our tests on such compounds of Pb, Bi or Po, that gap was typically 20 to 30% narrower than HSE06's, which may itself be too wide."]}, "run_times": {"this_property": ["r²SCAN+rVV10 single point with band energies, 6 runs (8 atoms, 36 k-points): from 9 s (bands at 62 k-points) to 22 s (bands at 260 k-points) on 16 vCPUs (AMD EPYC), summing to 94 s.", "BoltzTraP2, band interpolation and Boltzmann transport (8 atoms, 6 bands, 652 irreducible k-points): 34 s on 4 vCPUs (AMD EPYC).", "Together these used 27 vCPU-minutes."]}}